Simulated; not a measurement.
{"formula": "HgCd2Se3", "space_group": "Cc", "property": "orbital make-up of the electronic states", "method": {"name": "r²SCAN+rVV10, with Löwdin's projections of the states", "program": "our DFT code", "known_error": "In our tests on 61 crystals, our DFT code and VASP agreed within 0.05 eV on a centre and 1 point on a share nine times in ten, but another choice of orbitals often changes a share by 10 to 60% of itself, and typically moves a centre by 0.1 eV, or by 0.3 for an early metal's d and 0.7 for a metal's p."}, "notes": ["Our DFT code projects the states on free atoms' orbitals, made orthogonal by Löwdin's method, and our own script averages over energy, so counts and shares are approximate.", "A shell's centre is the mean energy of the middle 80% of its filled states, over all its element's atoms, and its marks are the means around their 10% and 90% points. Its count includes its share of the bonds, so a formally empty shell has one too.", "In our tests against measurement (in arXiv:1505.05245 and arXiv:2007.11150), r²SCAN put the d states of Zn and Cd 1.6 to 3.2 eV too high.", "Energies are from the valence-band top, and states are counted down to −17 eV. A shell may have gaps between its marks, so its centre is a mean and needn't be a level. Weight in a distant band can pull a mark far out, and the centre too.", "The shares of the highest filled and the lowest empty state are means over any states that are degenerate with them. Those within 0.3 eV can differ, since a flatter band nearby can outweigh that state.", "These states are calculated without spin–orbit coupling, which would split Hg 5d and Se 4p, and could mix or swap the make-up of the band edges.", "The remaining notes are on the crystal's structure and ground state.", "The ground state's two gaps alone don't show whether spin–orbit coupling has inverted the bands.", "With spin–orbit coupling a gap in r²SCAN+rVV10 is usually too narrow, unless the bands are inverted, so it needn't be nearer the real one than the gap without."], "caution": "Some of these results are doubtful; see the notes after them.", "values": {"filled_shells": {"Hg 5d": {"electrons_per_atom": 10.0, "centre_eV": -6.33, "lower_mark_eV": -6.6, "upper_mark_eV": -5.2}, "Cd 4d": {"electrons_per_atom": 10.0, "centre_eV": -8.02, "lower_mark_eV": -8.2, "upper_mark_eV": -7.7}, "Se 4p": {"electrons_per_atom": 5.1, "centre_eV": -2.18, "lower_mark_eV": -5.2, "upper_mark_eV": -0.7}}, "shares_within_0.3_eV_of_the_valence_band_top_percent": {"Se 4p": 89, "Hg 5d": 5, "Cd 4d": 4, "the rest": 2}, "shares_within_0.3_eV_of_the_conduction_band_bottom_percent": {"Se 4p": 15, "the rest": 84}, "shares_of_the_highest_filled_state_percent": {"Se 4p": 90, "Hg 5d": 5, "Cd 4d": 4, "the rest": 1}, "shares_of_the_lowest_empty_state_percent": {"Se 4p": 3, "the rest": 97}}, "structure": {"cell": {"a": 7.488, "b": 12.97, "c": 7.495, "beta": 109.52}, "sites": [["Hg", "4a", 0, 0.0839, 0], ["Cd", "4a", 0.0005, 0.25, 0.5007], ["Cd", "4a", 0.4986, 0.083, 0.5007], ["Se", "4a", 0.3732, 0.4159, 0.1234], ["Se", "4a", 0.3744, 0.2486, 0.627], ["Se", "4a", 0.3773, 0.0836, 0.127]], "relaxed_in": "r²SCAN+rVV10", "starting_structure": "a calculated one from the Alexandria database"}, "ground_state": {"method": "r²SCAN+rVV10", "program": "our DFT code", "energy_above_hull_meV_per_atom": 12, "magnetic_order": "none"}, "notes_on_the_results": {"notes": ["At the conduction-band bottom the band is so light that few k-points lie near it, so the shares within 0.3 eV of it may be off by 10 points.", "The rest of the states lies in shells that aren't named, such as most elements' outer s, or in no orbital, as between the atoms. At the conduction-band bottom it is so large that the named shells are a poor description. Most metals' empty p shells aren't projected on, so their neighbours' counts and shares take in part of that weight.", "The remaining notes are on the crystal's structure and ground state.", "In r²SCAN+rVV10, a gap as narrow as this crystal's is often half the real one, or less."]}, "run_times": {"this_property": ["Our DFT code, r²SCAN+rVV10 single point with density of states (12 atoms, 100 k-points, 648-point k-mesh for the density of states): 61 s on 16 vCPUs (AMD EPYC)."]}}